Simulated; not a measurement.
{"fragment": "Ru(CH3NC(CH3)NCH2)(Me-amd)", "formula": "RuC8H17N4", "abbreviations": {"Me-amd": "N,N'-dimethylacetamidinate, C4H9N2"}, "face": "RuAl(100)", "about": "Part of a network of reactions for the thermal atomic layer deposition of RuAl on itself. The slab was cut from the crystal at rev-vdW-DF2's lattice (a = 2.993 Å), and is 8.8 Å thick, with its lowest 57% of atoms held and Al outermost. In rev-vdW-DF2 it had the lowest surface energy of 8 endings of 5 low-index faces that aren't polar, each in its smallest cell, at chemical potentials midway between those of the film's equilibria with its two neighbouring solids. In rev-vdW-DF2's tests of this slab with Cl, CO and an adatom, a finer k-mesh than the energies' moved an energy of adsorption by up to 0.02 eV (0.9%), a wider cell (where the site was the same) by 0.02 eV (0.9%), and more held layers by 0.02 eV (1.2%), where the percentages are of those energies' mean size.", "method": "Plane-wave PAW DFT. rev-vdW-DF2 made the structures and vibrations, from starts that learned potentials proposed, and r²SCAN+rVV10, optB88-vdW and RPBE are single points on those structures. optB88-vdW is close kin to rev-vdW-DF2, so their agreement shows little, and RPBE has no dispersion, so it binds large fragments too weakly. A star marks what is adsorbed. Each fragment is alone in its cell on a clean face, where a film that grows is crowded and rough. Energies are electronic, with no zero-point energy unless they say so. The slab is Al72Ru54, with its lowest 72 atoms held, in a cell of 1.61 nm² by 27.5 Å, with a dipole correction. Its k-mesh is 2×2 shifted for structures and 3×3 for energies, which are extrapolated from a Gaussian smearing of 0.2 eV. Each energy had a search for lower electronic states. rev-vdW-DF2's also tested for a magnet, and the other methods have spin only where it found one. Free molecules and solids were relaxed in rev-vdW-DF2 too, in cells and meshes of their own, and each method has one cutoff for them and the slab. Atoms count as bonded within 1.22 times the sum of their covalent radii plus 0.1 Å, and hollows of different stacking aren't told apart. Wavenumbers are with the slab held still, so by the reduced mass the stretch of a bond to one of its atoms is too low, by up to about half where that atom is much the lighter.", "search": "The learned potential PET-MAD relaxed 112 starts, which were made by docking it at random sites. It then tried 96 changes to the lowest. Another learned potential relaxed 144 more starts. DFT relaxed 5 of the proposed structures. Its state came from none of those searches' starts, but from a second search or a saddle's descent.", "known_errors": ["Against 9 binding energies of H, O and small molecules on Ru, Rh and Ir, derived from measurements, the mean absolute error was 0.33 eV (29% of the mean size) in rev-vdW-DF2, 0.49 (43%) in r²SCAN+rVV10, 0.33 (29%) in optB88-vdW and 0.29 (25%) in RPBE. In rev-vdW-DF2, all of them were too strong. RPBE's error is mostly that of NH₃ and two alkanes, which it binds too weakly or not at all. In rev-vdW-DF2, 7 differences between them of over 0.2 eV (0.61 on average) were 25% off, and 100% had the right sign. So rev-vdW-DF2 missed our pass mark (0.2 eV and 25%, with differences under 50% off and 85% right in sign). Trends between faces are barely tested. No measured case had a halogen, a precursor or a large ligand, or was on Mo or a compound.", "In all 26 whole reactions that were checked against tabulated enthalpies (of metal halides, carbonyls and RuO₄), all four methods put the way from the gaseous precursor to the film too far uphill, by a mean 1.6 to 1.9 eV a molecule (47% to 57% of the mean size). Their spread doesn't show this error, and how it's shared among the steps is unknown.", "A random 75 early fragments were searched again, about three times as hard and from another seed. In rev-vdW-DF2 that found a state over 0.1 eV lower (3% of a mean formation energy) in 6 of them, by at most 0.8 eV. The larger ones among them had had about 50 to 65 starts on PET-MAD, where later ones have 112."], "first_starts_that_became_something_else_on_PET-MAD": {"RuH(CH3NC(CH3)NCH2)2*": 1, "Ru(CH3NC(CH3)NCH)(Me-amd)* + H*": 1, "RuH(CH3NC(CH3)NCH)(Me-amd)*": 1, "Ru(CH3NC(CH3)NCH2)(CH3CNCH3)(CH3N)*": 1}, "formation_energy_eV": {"reaction": "Ru(solid) + 8 CH4(g) + 4 NH3(g) → Ru(CH3NC(CH3)NCH2)(Me-amd)* + 13.5 H2(g)", "rev-vdW-DF2": 6.68, "r²SCAN+rVV10": 7.97, "optB88-vdW": 6.29, "RPBE": 10.54, "range": "4.25 eV, 54% of their mean size (1.68 eV without RPBE)", "signs": "agree"}, "in_rev-vdW-DF2": {"bonded": "Ru to 2 Al; C to 1 Al; N to 1 Al (×3)", "bonds_to_the_slab_Å": {"Ru1–Al(s)": [2.48, 2.54], "C2–Al(s)": [2.43], "N5–Al(s)": [2.05], "N20–Al(s)": [1.98], "N26–Al(s)": [1.97]}, "own_bonds_Å": {"Ru1–C2": 2.13, "C2–N5": 1.47, "N5–C6": 1.35, "C6–C7": 1.5, "Ru1–N11": 2.1, "C6–N11": 1.34, "N11–C12": 1.46, "Ru1–N20": 2.32, "C16–N20": 1.47, "Ru1–C21": 2.09, "N20–C21": 1.4, "C21–C22": 1.51, "Ru1–N26": 2.21, "C21–N26": 1.41, "N26–C27": 1.47}, "bader_charge_e": -2.45, "bader_charges_e": {"Ru1": -0.1, "C2": -0.02, "N5": -1.28, "C6": 0.91, "C7": 0.0, "N11": -1.1, "C12": 0.33, "C16": 0.32, "N20": -1.27, "C21": 0.66, "C22": 0.03, "N26": -1.27, "C27": 0.3}, "work_function_eV": {"clean": 3.39, "with_it": 2.85}, "largest_move_of_a_slab_atom_Å": 0.28, "poses_and_their_eV_above_it_on_the_structures_mesh": [["Ru to 2 Al; C to 1 Al; N to 1 Al (×3)", 0.0], ["Ru to 4 Al; N to 1 Al (×4)", 0.34], ["Ru to 4 Al; C to 1 Al; N to 1 Al (×3)", 0.66], ["Ru to 4 Al and 1 Ru; C to 1 Al; N to 1 Al (×3)", 0.68], ["Ru to 4 Al; C to 1 Al; N to 1 Al (×4)", 0.71]], "structure_Å": "Ru1 0.00 0.00 1.96; C2 2.10 -0.01 2.32; H3 1.98 -0.20 3.41; H4 2.82 -0.77 1.95; N5 2.70 1.32 2.14; C6 1.82 2.24 2.60; C7 2.36 3.55 3.11; H8 1.78 4.43 2.78; H9 2.35 3.54 4.21; H10 3.40 3.67 2.78; N11 0.52 1.92 2.63; C12 -0.42 2.80 3.31; H13 -0.21 3.87 3.12; H14 -0.42 2.63 4.40; H15 -1.43 2.60 2.93; C16 -3.19 0.35 2.93; H17 -3.59 1.16 2.31; H18 -4.04 -0.25 3.30; H19 -2.69 0.82 3.79; N20 -2.27 -0.45 2.11; C21 -1.40 -1.29 2.82; C22 -1.70 -1.62 4.26; H23 -1.92 -0.72 4.86; H24 -0.88 -2.15 4.75; H25 -2.60 -2.27 4.30; N26 -0.57 -2.13 2.06; C27 0.36 -2.95 2.84; H28 -0.13 -3.87 3.22; H29 0.81 -2.40 3.68; H30 1.19 -3.25 2.18; Al(s) -0.61 1.57 0.05; Al(s) 1.47 -0.55 0.03; Al(s) 3.49 1.57 0.26; Al(s) -2.69 -0.53 0.18; Al(s) -0.66 -2.59 0.14"}, "run_times": ["a search for a fragment's poses with the learned potential PET-MAD (156 atoms): 1,289 s on 16 vCPUs (AMD EPYC).", "relaxations with a learned potential, and not DFT (156 atoms): 51 s on one shared H100.", "rev-vdW-DF2 relaxation of a slab, 6 runs (126 to 156 atoms): 84 to 1,465 s each on 16 vCPUs (AMD EPYC, Intel Xeon).", "rev-vdW-DF2 single point on a slab, with a search for lower electronic states, 3 runs (126 to 156 atoms): 52 to 442 s each on 16 vCPUs (AMD EPYC).", "r²SCAN+rVV10 single point on a slab, with a search for lower electronic states, 2 runs (126 to 156 atoms): 325 to 434 s each on 16 vCPUs (AMD EPYC, Intel Xeon).", "optB88-vdW single point on a slab, with a search for lower electronic states, 2 runs (126 to 156 atoms): 91 to 233 s each on 16 vCPUs (AMD EPYC, Intel Xeon).", "RPBE single point on a slab, with a search for lower electronic states, 2 runs (126 to 156 atoms): 63 to 89 s each on 16 vCPUs (AMD EPYC, Intel Xeon).", "rev-vdW-DF2 force constants of an adsorbate by finite differences in the DFT code, 5 runs (156 atoms): 1,158 to 3,643 s each on 16 vCPUs (AMD EPYC, Intel Xeon)."]}